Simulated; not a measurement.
{"formula": "Mg14SnSb", "space_group": "P-6m2", "property": "relaxed structure and formation energy", "method": {"name": "r²SCAN", "program": "dft", "known_error": "On alloys and other crystals with few anions or none in our tests, it missed measured formation enthalpies by 0.05 eV per atom and volumes by 1.5% on average. Its competing phases and elements may have used any of our builds. Put on one zero, their energies agreed within 0.13 meV per atom in nine of ten, but about one magnetic run in fifty ended in another state."}, "notes": ["A learned potential took the relaxation's first steps, and DFT finished it. No distortion of lower symmetry was looked for, except any that an order of spins or orbitals brings, so the crystal may be unstable against one.", "The values with spin–orbit coupling rest on a further run, with no atom moved. All the others leave it out.", "The hull is built from a list of measured and predicted phases of these elements, in the same method. Most of those were relaxed by a learned potential and then loosely by DFT, which in a few left the potential's cell as it was.", "The states at the Fermi level are averaged over about 0.1 eV.", "A label such as Mg1 counts that element's sites, in the structure's order.", "The formation energy is relative to hcp Mg, grey Sn and rhombohedral Sb.", "The relaxed crystal is itself among the listed phases, one from the Materials Project.", "r²SCAN puts grey tin, the reference for Sn, about 0.1 eV per atom too far below white tin, the metal (against the real difference in Mehl et al., arXiv:2010.07168). So a metal's formation energy can be about 0.1 eV too high for each Sn atom, as our fit to measured intermetallics also finds, with a wide scatter. That changes its energy above the hull only where elemental Sn is a competing phase."], "caution": "Some of these results are doubtful; see the notes after them.", "structure": {"cell": {"a": 6.335, "c": 10.385}, "sites": [["Mg", "2g", 0, 0, 0.2501], ["Mg", "3j", 0.8338, 0.1662, 0], ["Mg", "3k", 0.8341, 0.1659, 0.5], ["Mg", "6n", 0.5019, 0.4981, 0.249], ["Sn", "1c", "1/3", "2/3", 0], ["Sb", "1d", "1/3", "2/3", 0.5]], "relaxed_in": "r²SCAN", "before_relaxation": {"source": "a calculated one from the Alexandria database", "space_group": "P-6m2", "cell": {"a": 6.484, "c": 10.106}, "sites": [["Mg", "2g", 0, 0, 0.2497], ["Mg", "3j", 0.8341, 0.1659, 0], ["Mg", "3k", 0.8345, 0.1655, 0.5], ["Mg", "6n", 0.5043, 0.4957, 0.2486], ["Sn", "1c", "1/3", "2/3", 0], ["Sb", "1d", "1/3", "2/3", 0.5]]}}, "values": {"formation_energy_eV_per_atom": -0.056, "energy_above_hull_meV_per_atom": 74, "cohesive_energy_eV_per_atom": 1.92, "band_gap_eV": 0.0, "states_at_fermi_level_per_eV_per_atom": 0.38, "unenhanced_sommerfeld_coefficient_mJ_per_K2_per_mol_of_atoms": 0.91, "density_g_per_cm3": 2.67, "volume_Å3_per_atom": 22.56, "magnetic_order": "none", "formation_energy_with_spin_orbit_eV_per_atom": -0.055, "band_gap_with_spin_orbit_eV": 0.0, "states_at_fermi_level_with_spin_orbit_per_eV_per_atom": 0.38, "dimensions_of_bonding": 3, "is_polar": false, "nearest_neighbours_Å": {"Mg–Mg": 3.13, "Mg–Sb": 3.17, "Mg–Sn": 3.17}, "neighbours": {"Mg1": "12 Mg at 3.17 Å [anticuboctahedron]", "Mg2": "10 Mg (6 at 3.16, 2 at 3.17 and 2 at 3.18 Å) and 2 Sn at 3.17 Å [anticuboctahedron]", "Mg3": "10 Mg (2 at 3.15, 2 at 3.17 and 6 at 3.18 Å) and 2 Sb at 3.17 Å [anticuboctahedron]", "Mg4": "10 Mg at 3.13 to 3.20 Å, 1 Sn at 3.18 Å and 1 Sb at 3.20 Å [anticuboctahedron]", "Sn": "12 Mg (6 at 3.17 and 6 at 3.18 Å) [anticuboctahedron]", "Sb": "12 Mg (6 at 3.17 and 6 at 3.20 Å) [anticuboctahedron]"}, "lowest_mixture_of_other_formulas": [{"formula": "Mg", "share_of_atoms": 0.656}, {"formula": "Mg2Sn", "space_group": "Fm-3m", "share_of_atoms": 0.188, "formation_energy_eV_per_atom": -0.26, "structure_is_from": "the Materials Project"}, {"formula": "Mg3Sb2", "space_group": "Ia-3", "share_of_atoms": 0.156, "formation_energy_eV_per_atom": -0.517, "structure_is_from": "the Materials Project"}], "energy_above_that_mixture_meV_per_atom": 74}, "notes_on_the_results": {"notes": ["The Mg₃Sb₂ in the mixture lies 21 meV per atom below its usual form, which is in space group P-3m1 (COD 1539534).", "Learned potentials relaxed some other structures of this formula and put them higher, and DFT didn't calculate them, so one may still be lower. The nearest is in space group Amm2, and is estimated to lie about 20 meV per atom higher.", "No moments survive from a start with parallel spins."]}, "run_times": {"relaxation_and_ground_state": ["The learned potential PET-MAD, first guess at the structure, which DFT may not use (16 atoms): 12 s on 4 vCPUs (Intel Xeon).", "r²SCAN single point, 3 runs (16 atoms): from 13 s (144 k-points, light settings) to 30 s (48 k-points, spin-polarised) on 4 vCPUs (AMD EPYC), summing to 67 s.", "r²SCAN single point (16 atoms, 847 k-points): 15 s on 16 vCPUs (AMD EPYC).", "r²SCAN relaxation, 2 runs (16 atoms): 12 s (144 k-points, 6 steps) and 22 s (847 k-points, 4 steps) on 16 vCPUs (AMD EPYC).", "r²SCAN single point with band energies (16 atoms, 144 k-points, bands at 88 k-points): 16 s on 16 vCPUs (AMD EPYC).", "r²SCAN single point with density of states (16 atoms, 75 k-points, 600-point k-mesh for the density of states): 10 s on 16 vCPUs (AMD EPYC).", "r²SCAN+SOC single point with density of states (16 atoms, 75 k-points, 600-point k-mesh for the density of states): 46 s on 16 vCPUs (AMD EPYC).", "Together these used 38 vCPU-minutes."]}}